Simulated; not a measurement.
{"formula": "LaTa3O9", "space_group": "C2/m", "property": "point defect", "of": {"defect": "Ta vacancy", "site": ["Ta", "4i", 0.424, 0, 0.26]}, "method": {"name": "HSE06 supercell at one k-point, with the atoms held where r²SCAN left them after a search in PBEsol, and corrected for its size", "program": "VASP 6.6.1, with our DFT code for the band gap and the permittivities, and pydefect 0.10.1 for the correction"}, "notes": ["Each charge's spin was chosen at a k-point that splits degenerate levels, and in PBEsol unless another came close there, so a higher one may be the true one. Only the nearest neighbours are listed, so longer bonds may be left out.", "In such a compound of Ta, HSE06's gap may be too wide as well as too narrow, and the levels' depths err with it.", "The remaining notes are on the crystal's structure and ground state.", "The gap in r²SCAN is typically 20 to 30% too narrow, by our tests."], "caution": "Some of these results are doubtful; see the notes after them.", "values": {"host_band_gap_eV": 3.79, "stable_charges": [3, 2, -1, -5], "further_charges_may_be_stable": true, "transition_levels": [{"charges": "+3/+2", "above_valence_band_eV": 1.11, "below_conduction_band_eV": 2.68}, {"charges": "+2/-1", "above_valence_band_eV": 1.46, "below_conduction_band_eV": 2.33}, {"charges": "-1/-5", "above_valence_band_eV": 1.78, "below_conduction_band_eV": 2.01}]}, "structure": {"cell": {"a": 16.651, "b": 5.541, "c": 9.689, "beta": 125.02}, "sites": [["La", "4i", 0.1681, 0, 0.0008], ["Ta", "4i", 0.0846, 0, 0.2518], ["Ta", "4i", 0.2473, 0, 0.734], ["Ta", "4i", 0.424, 0, 0.26], ["O", "2a", 0, 0, 0], ["O", "2d", 0, 0.5, 0.5], ["O", "4i", 0.1656, 0, 0.4963], ["O", "4i", 0.3248, 0, 0.0004], ["O", "8j", 0.0091, 0.2406, 0.7673], ["O", "8j", 0.165, 0.2412, 0.233], ["O", "8j", 0.1734, 0.2495, 0.7703]], "relaxed_in": "r²SCAN", "starting_structure": "a calculated one from the Materials Project"}, "ground_state": {"method": "r²SCAN", "program": "our DFT code", "energy_above_hull_meV_per_atom": 16, "magnetic_order": "none"}, "notes_on_the_results": {"notes": ["Charges from +3 to −5 were calculated, in a supercell of 78 atoms whose images lie 9.7 Å apart. There, at one mean-value k-point, away from Γ, VASP relaxed 80 defect structures with PBEsol, and then, with r²SCAN, the best at each charge that the defect held. A relaxation stops, often at its first step in the second functional, once it is predicted to gain under 4 meV more in the first or 8 meV in the second, and that gain is counted. One that runs out of steps may have up to 50 meV left. The size correction (after Kumagai and Oba) uses a static permittivity of 58 to 131 by axis. Of three sites it is on the one that is lowest at a charge of −5, by 0.14 and 0.53 eV in PBEsol. Its other charges were started only there, and on another site its levels may differ.", "VASP then ran HSE06 on nine of the defect's structures and on the perfect cell, with the atoms held. Those are the states that were stable in r²SCAN or might become so, and the hybrid hasn't tested any other charge. The valence-band top is the perfect cell's highest level, moved by r²SCAN's step from its k-point to the true top, and the gap of 3.8 eV is HSE06's by our DFT code. These values leave out spin–orbit coupling, which narrows the ground state's gap by 0.05 eV.", "A hybrid can put a charge's structures and spins in another order than r²SCAN does, and tends to favour bonds between anions. So any other one that r²SCAN had relaxed was to be repeated too, if by r²SCAN's differences of energy it would come within 0.2 eV of being stable in HSE06, or within 0.8 eV where it has more such bonds than r²SCAN's choice. That added three runs, at a charge of +2, +1 and −1. For the charge of +2, a state with one more such bond lies 0.22 eV below the first one that HSE06 ran, and takes its place. r²SCAN had put it 0.17 eV above its own choice.", "As the Fermi level rises through the gap, the defect's charge goes from +3 to +2, then −1, then −5. (+3/+2) lies 1.11 eV above the valence-band top and 2.68 eV below the conduction-band bottom. (+2/−1) lies 1.46 eV above the valence-band top and 2.33 eV below the conduction-band bottom. It takes more than one electron at once (negative U), and there the charge +1 lies 0.17 eV higher and 0 lies 0.09 eV higher. (−1/−5) lies 1.78 eV above the valence-band top and 2.01 eV below the conduction-band bottom. It takes more than one electron at once (negative U), and there the charge −2 lies 0.48 eV higher, −3 lies 0.98 eV higher and −4 lies 0.66 eV higher.", "Counting from the valence-band top, the study from r²SCAN's energies, in the same gap, has (+3/+2) at 0.99 eV; (+2/−1) at 1.39 eV; (−1/−5) at 1.70 eV.", "At a charge of −5, its 6 nearest O (at first 1.91 to 2.07 Å away) move by up to 0.2 Å outwards. At a charge of −1, with two unpaired electrons and 96% of the atoms' spin on two O, one O atom nearby moves 1.4 Å, and then has 1 O at 1.22 Å. At a charge of +2, with one unpaired electron and 95% of the atoms' spin on two O, one O atom nearby moves 3.3 Å, into the empty site, and then has 1 O at 1.47 Å, while one other O atom moves 2.7 Å, and 6 atoms have between them formed 3 O–O bonds of 1.35 to 1.50 Å. At a charge of +3, one O atom nearby moves 3.3 Å, into the empty site, and then has 2 O at 1.42 to 1.55 Å, while one other O atom moves 3.2 Å, and 6 atoms have between them formed 4 O–O bonds of 1.41 to 1.55 Å.", "At a charge of +1, HSE06 leaves a force of 1.7 eV/Å, net of any in the perfect cell, on an atom of a localised state that misses being stable by 0.17 eV, so that state might gain up to some tenths of an eV by relaxing.", "At a charge of −3 or above, the vacancy's holes can bond the anions around it in many ways. So further starting structures brought those anions together, or moved one towards the empty site. The most promising new structures, if any, were also relaxed in r²SCAN, and count where it finds them clearly lower. A still lower one isn't ruled out. At a charge of −5 the correction for the cell's size is 1.1 eV. It takes the charge as a point, and hasn't been tested here at so high a charge, so what rests on that state is less sure than usual.", "The study in r²SCAN has these doubts, which the hybrid hasn't tested. With the Fermi level at the conduction-band bottom, La on Ta's site and a distant vacancy of La together cost 1.4 eV less, so there this vacancy may turn into such a pair.", "Separate calculations, on this crystal or similar ones, suggest that, at a charge of −3, −4 or −5, the vacancy may have a lower structure than this search found, in which an atom of another element has left its own site for the empty one. So a level may be off by some tenths of an eV. The values and notes are for the structures that were found, which may persist behind a barrier that wasn't calculated.", "The remaining notes are on the crystal's structure and ground state.", "The crystal lies 16 meV per atom above another structure of this formula, one built by analogy with a form of PrTa₃O₉, in space group P2_1/m.", "Another structure of this formula, a measured one (COD 1540895) in space group Pnma, lies 12 meV per atom below the crystal."], "on_the_method": {"known_error": "This sort of defect wasn't checked systematically, but donors' levels deeper than 0.1 eV were 0.3 eV from measured ones on average, and anion vacancies' 0.5 eV."}}, "run_times": {"this_property": ["Our DFT code, r²SCAN single point (26 atoms, 36 k-points): 16 s on 4 vCPUs (AMD EPYC).", "Our DFT code, HSE06 single point with band energies (26 atoms, 36 k-points, bands at 4 k-points): 4.8 min on 16 vCPUs (AMD EPYC).", "Our DFT code, r²SCAN single point with band energies (26 atoms, 72 k-points, bands at 4 k-points): 10 s on 16 vCPUs (AMD EPYC).", "Our DFT code, r²SCAN DFPT Γ-point phonons, permittivity and Born charges with their ground state (26 atoms, 36 k-points, further k-points of its own for the field's response): 1.9 min on 16 vCPUs (AMD EPYC).", "Our DFT code, r²SCAN DFPT Γ-point phonons with their ground state (26 atoms, 108 k-points): 2.4 min on 16 vCPUs (AMD EPYC).", "pydefect, finite-size charge corrections, 103 runs: 2 to 3 s each on 4 vCPUs, summing to 4.1 min.", "Its runs, timed or not, include those on the perfect crystal, and the semilocal search for the defect's structures."]}}